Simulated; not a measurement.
{"formula": "Fe3Rh2Pd", "space_group": "P4/mmm", "property": "magnetic moments under pressure", "method": {"name": "r²SCAN, from cells of slightly less and more volume with the shape and atoms relaxed, at 0 K", "program": "dft", "known_error": "In our tests of r²SCAN on three strongly magnetic metals, the net moment's fall with pressure was within 12% of the measured one in two of them, but three times too small in YFe₂, and in 29 crystals whose d ln m/d ln V was 1 or more, another meta-GGA found no magnetic order in half, and typically differed by a factor of two in the rest."}, "notes": ["The remaining notes are on the crystal's structure and ground state.", "r²SCAN puts the magnetic metals Cr, Fe and Co too low in energy beside many of their compounds, so one that has been made can seem unstable, most of all where that element is among its competing phases.", "r²SCAN can give a metal moments that are too large, or that the real one lacks, and can choose the wrong order."], "caution": "The crystal's structure or ground state is in some doubt; see the notes after the results.", "structure": {"cell": {"a": 2.877, "c": 9.876}, "sites": [["Fe", "1a", 0, 0, 0], ["Fe", "2g", 0, 0, 0.3237], ["Rh", "2h", 0.5, 0.5, 0.1605], ["Pd", "1d", 0.5, 0.5, 0.5]], "relaxed_in": "r²SCAN", "starting_structure": "a calculated one from the Alexandria database"}, "values": {"log_moment_slope_with_log_volume": 0.26, "hydrostatic_bulk_modulus_GPa": 197}, "ground_state": {"method": "r²SCAN", "program": "dft", "energy_above_hull_meV_per_atom": 54, "magnetic_order": "ferromagnetic", "kind_of_order_is_decided_in_this_method": false}, "notes_on_the_results": {"notes": ["With 2% less and more volume (steps of 0.02 in ln V), and the shape and atoms relaxed, in the same magnetic order, the pressure changes by +4.11 and −3.76 GPa, which is a bulk modulus of 197 GPa. Each 1% of volume changes a by 0.32% and c by 0.36%.", "The integral of the spin density's size, which is 2.20 μB per atom, changes by −0.57% when squeezed and by +0.48% when stretched, so d ln m/d ln V is 0.26. The net moment changes by −0.047 and +0.032 μB per formula unit.", "The remaining notes are on the crystal's structure and ground state.", "The magnetic order is undecided, since the lowest states are too close to rank with confidence.", "The ground state leaves out spin–orbit coupling, which is strong on Rh, and can change or remove the moments, and with them the order and any gap."]}, "run_times": {"this_property": ["r²SCAN relaxation in a fixed cell, 7 runs (6 atoms, 1,152 k-points, spin-polarised): from 11 s to 17 s (both of those: 3 steps) on 16 vCPUs (AMD EPYC), summing to 96 s."]}}